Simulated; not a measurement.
{"film": "amorphous GeO₂", "gas": "HF", "bond": "Ge–O", "reaction": "Ge–O + HF → Ge–F + H–O", "method": "Plane-wave PAW DFT in VASP 6.6.1, at Γ, in fixed periodic cells with one molecule and no spin. The learned potential PET-MAD, with D3(BJ), proposed paths from each bond's roomiest sides, chose the bonds that DFT repeats, and chose the optimiser's steps. r²SCAN+rVV10 converged every minimum and saddle on its own forces at 400 eV, and relaxed down both sides of each saddle. Vibrations, and the energies that an outcome or a doubt quotes, are also at those settings. The other energies are single points at those structures, at 600 eV and with harder PAW datasets for most non-metals, in r²SCAN+rVV10, r²SCAN, rev-vdW-DF2 and PBE0-D3(BJ), of which the last three may prefer other structures. The top and the products were also tried as a triplet and with opposed spins, in r²SCAN+rVV10.", "cells": "The film is modelled by 6 periodic cells, with no surface, which were chosen from 11 for a low energy and a wide gap. First the learned potential PET-MAD-S 1.6 quenched them from the melt at a median of about 60 K/ps, with springs to keep hot anions from pairing. r²SCAN, in an earlier build of our DFT code, then aged each by keeping whichever of over 100 local disturbances lowered it, and r²SCAN+rVV10 relaxed it to zero stress. This record uses 3 of them, with their atoms relaxed again in VASP.", "atoms_in_a_cell": {"Ge": 36, "O": 72}, "check_against_measurements": "These reactions missed our check against the literature, which is thin, and covers only H₂O and H₂ at Si–O, Ge–O, Si–Si and Si–N. With zero-point energies, r²SCAN+rVV10's lowest energies of reaction were 0.5 to 1.6 eV under four measured enthalpies, in silica, a sodium silicate and amorphous silicon, with one sign right. That mean error of 1.1 eV, or 530% of their size, misses both our first mark of 35% and the looser 0.3 eV that replaced it. Looking afterwards, we found each measured value between our lowest and typical ones, so these quickly made cells' most strained bonds are probably weaker than those that such measurements see. Only two of three measured orders were right, as H₂ came out harder to free from silicon than from its nitride. Two barriers met their mark of 25% on average, which says little: H₂'s release from silicon was 36% too high, and SiO₂'s typical barrier for H₂O matched a value that a model only extrapolates from the growth of cracks.", "known_errors": "In 14 such reactions of small molecules, all four functionals put the top too low against CCSD(T), by 0.16 to 0.23 eV on average (12 to 18%). So their agreement doesn't bound the error, and a rate may be 10³ to 10⁴ times too high at 25 °C, though tunnelling would raise the true one. Their energies of reaction were 0.03 to 0.05 eV off (4 to 8%). At 26 bonds in films, none of them a sulphide or selenide, our second DFT code agreed in r²SCAN+rVV10 to about 0.01 eV (1 to 2%). So did a 2×2×2 mesh, but for In₂O₃ and silicon's Si–Si, where it was 0.05 to 0.08 eV higher (3 to 13%). The search can miss the molecule's lowest pose near a bond, which leaves a barrier too low. The rest is by the learned potential. In a cell twice as wide, tops moved by 0.05 eV on average (3%) and products by 0.08 eV (13%), mostly down. The choice of random bonds leaves a typical value unsure by about 0.2 eV (11% of a top, and 27% of an energy of reaction), and a lowest value depends on these cells' few most strained bonds. In eight cases of silicon's compounds with no metal, a search with twice the effort moved no lowest or median top or energy of reaction by over 0.07 eV (7% of their mean size).", "definitions": "The molecule H–Y splits across one of the film's bonds M–X, to give M–Y and X–H. Here M is Ge, X is O, and Y is the molecule's F. Energies over the free gas include the strain of making room in a cell of fixed volume, which a surface would spare, and which can outweigh the bonds' own energies in a dense film or for a large molecule. The molecule reacts alone, inside the film. A second molecule, a surface, a charge or a radical can lower the barrier greatly. Other reactions, as where H goes to an atom that isn't bonded to M, weren't searched, and may be easier or end lower. These products too may lie lower once they have moved further apart. The top is the path's highest saddle, and the barrier counts from the lowest minimum found before it, which is usually the intact molecule near the bond or bound to M. Its way through the film to that minimum isn't included, and may be the slower step. The potential also proposed other forms of the molecule and of the products near the path's two ends, and the ways between those and the path weren't followed. The energy of reaction is that of the products' lowest form found. Where the film relaxed lower once the gas was taken away, energies count from that. Rates are for one bond, by harmonic transition-state theory, with no tunnelling or back reaction. Only the molecule, M, X and X's own H vibrate, none more softly than 60 cm⁻¹. A prefactor goes with the barrier as given, and so holds the zero-point term. The rate at 1 bar is the rate once there times the chance that a molecule is there, in equilibrium with an ideal gas, and free energies have each gas at 1 bar. The film needn't last at these temperatures.", "search": "The cells have 432 such bonds. The potential searched 24 at random, and 24 more whose tops or products were their cell's lowest in a quicker look at the rest. At the random ones it found a saddle at 23 and the molecule splitting at another bond first at 1. Those counts aren't DFT's.", "summary_eV": {"the lowest top over the free gas": {"r²SCAN+rVV10": -0.28, "r²SCAN": -0.1, "rev-vdW-DF2": -0.12, "PBE0-D3(BJ)": 0.03, "note": "M and X stay bonded."}, "the barrier at the bond with the lowest top": {"r²SCAN+rVV10": 0.41, "r²SCAN": 0.41, "rev-vdW-DF2": 0.38, "PBE0-D3(BJ)": 0.49, "note": "M and X stay bonded."}, "the lowest energy of reaction": {"r²SCAN+rVV10": -1.03, "r²SCAN": -0.86, "rev-vdW-DF2": -0.89, "PBE0-D3(BJ)": -0.83}, "a typical top over the free gas": {"r²SCAN+rVV10": 0.36, "r²SCAN": 0.53, "rev-vdW-DF2": 0.49, "PBE0-D3(BJ)": 0.65, "note": "It's over 3 bonds. M and X stay bonded at 3 of them."}, "a typical barrier": {"r²SCAN+rVV10": 0.87, "r²SCAN": 0.89, "rev-vdW-DF2": 0.88, "PBE0-D3(BJ)": 1.01, "note": "It's over 3 bonds. M and X stay bonded at 3 of them."}, "a typical energy of reaction": {"r²SCAN+rVV10": -0.21, "r²SCAN": -0.04, "rev-vdW-DF2": -0.03, "PBE0-D3(BJ)": 0.07, "note": "It's over 3 bonds. M and X stay bonded at 3 of them."}}, "methods_agree_on": {"the sign of the lowest energy of reaction": true, "the sign of a typical energy of reaction": false, "the order of the bonds' tops": false, "the order of their energies of reaction": true}, "bonds": [{"cell": 1, "atoms_M_and_X": [24, 78], "chosen_for": "a low top", "outcome": "The path has one saddle. With the rest of the film held, the reacting atoms have no unstable vibration at the top, so their softest stands in for it, and any rate is rougher. M and X stay bonded in the products.", "over_the_free_gas_and_the_bare_film_eV": {"before the top": {"r²SCAN+rVV10": -0.7, "r²SCAN": -0.51, "rev-vdW-DF2": -0.5, "PBE0-D3(BJ)": -0.46}, "top": {"r²SCAN+rVV10": -0.28, "r²SCAN": -0.1, "rev-vdW-DF2": -0.12, "PBE0-D3(BJ)": 0.03}, "products": {"r²SCAN+rVV10": -0.45, "r²SCAN": -0.26, "rev-vdW-DF2": -0.27, "PBE0-D3(BJ)": -0.07}}, "barrier_eV": {"r²SCAN+rVV10": 0.41, "r²SCAN": 0.41, "rev-vdW-DF2": 0.38, "PBE0-D3(BJ)": 0.49}, "r²SCAN+rVV10": {"zero-point_energies_to_add_eV": {"before the top": 0.08, "top": 0.02, "products": 0.1}, "bare_film": {"M's_neighbours_Å": "O 1.73, O 1.74, O 1.75, O 1.75", "X's_neighbours_Å": "Ge 1.73, Ge 1.74", "angles_at_X_from_M_degrees": [130], "distances_Å": {"M–X": 1.73}, "Bader_charges": {"M": 2.52, "X": -1.26}, "gap_at_Γ_eV": {"r²SCAN+rVV10": 3.92, "PBE0-D3(BJ)": 6.01}}, "before the top": {"distances_Å": {"M–X": 1.73, "M–Y": 2.77, "Y–H": 0.98, "X–H": 2.28}, "Bader_charges": {"M": 2.53, "X": -1.27, "Y": -0.8, "H": 0.75}, "Y's_neighbours_Å": "H 0.98", "gap_at_Γ_eV": {"r²SCAN+rVV10": 3.9, "PBE0-D3(BJ)": 5.99}}, "top": {"distances_Å": {"M–X": 1.81, "M–Y": 2.7, "Y–H": 1.28, "X–H": 1.11}, "Bader_charges": {"M": 2.5, "X": -1.31, "Y": -0.76, "H": 0.7}, "other_bonds_changed": {"made": {"Ge–F(Y)": 1}}, "gap_at_Γ_eV": {"r²SCAN+rVV10": 3.67, "PBE0-D3(BJ)": 5.74}}, "products": {"distances_Å": {"M–X": 1.84, "M–Y": 2.15, "Y–H": 2.09, "X–H": 1.0}, "Bader_charges": {"M": 2.52, "X": -1.31, "Y": -0.78, "H": 0.7}, "Y's_neighbours_Å": "Ge 1.98, Ge 2.15", "other_bonds_changed": {"made": {"Ge–F(Y)": 1}}, "gap_at_Γ_eV": {"r²SCAN+rVV10": 3.64, "PBE0-D3(BJ)": 5.71}}, "atoms_about_M_at_the_top_Å": "Ge(M) 0.00 0.00 0.00; O 0.74 0.88 1.30; O 1.01 -0.82 -1.16; O -1.25 1.01 -0.68; O(X) -0.88 -1.36 0.81; H(H) 0.02 -1.95 1.11; F(Y) 1.28 -2.14 1.04; O 1.12 1.94 -1.67; Ge -0.60 2.31 -1.67; Ge 1.89 -2.35 -0.87; Ge -2.62 -1.77 1.09; O -3.32 -0.92 -0.23; O 0.98 -3.86 -0.85; O -2.90 -1.08 2.67; O -0.50 -3.09 2.93; O 3.44 -2.57 -0.07; O -2.63 -3.52 1.12", "rates": {"25 °C": {"log10_prefactor_per_s": 13.3, "log10_rate_once_there_per_s": 6.3, "log10_rate_at_1_bar_per_s": 6.3, "its_range_over_the_methods": [4.5, 6.6], "free_energy_of_reaction_eV": 0.07}, "400 °C": {"log10_prefactor_per_s": 12.8, "log10_rate_once_there_per_s": 9.7, "log10_rate_at_1_bar_per_s": 7.1, "its_range_over_the_methods": [4.8, 7.1], "free_energy_of_reaction_eV": 0.66}, "900 °C": {"log10_prefactor_per_s": 12.6, "log10_rate_once_there_per_s": 10.8, "log10_rate_at_1_bar_per_s": 6.3, "its_range_over_the_methods": [5.0, 6.3], "free_energy_of_reaction_eV": 1.42}}}}, {"cell": 2, "atoms_M_and_X": [15, 67], "chosen_for": "a low top", "outcome": "The path has one saddle. The barrier counts from another minimum of the molecule's, which lies 0.41 eV under the path's start. M and X stay bonded in the products.", "over_the_free_gas_and_the_bare_film_eV": {"before the top": {"r²SCAN+rVV10": -0.71, "r²SCAN": -0.57, "rev-vdW-DF2": -0.59, "PBE0-D3(BJ)": -0.54}, "top": {"r²SCAN+rVV10": -0.08, "r²SCAN": 0.07, "rev-vdW-DF2": 0.05, "PBE0-D3(BJ)": 0.14}, "products": {"r²SCAN+rVV10": -0.68, "r²SCAN": -0.53, "rev-vdW-DF2": -0.5, "PBE0-D3(BJ)": -0.42}}, "barrier_eV": {"r²SCAN+rVV10": 0.63, "r²SCAN": 0.64, "rev-vdW-DF2": 0.64, "PBE0-D3(BJ)": 0.69}, "r²SCAN+rVV10": {"zero-point_energies_to_add_eV": {"before the top": 0.07, "top": -0.01, "products": 0.1}, "top's_imaginary_wavenumber_with_the_rest_of_the_film_held_per_cm": 617, "bare_film": {"M's_neighbours_Å": "O 1.75, O 1.76, O 1.76, O 1.76", "X's_neighbours_Å": "Ge 1.76, Ge 1.78", "angles_at_X_from_M_degrees": [110], "distances_Å": {"M–X": 1.76}, "Bader_charges": {"M": 2.47, "X": -1.21}, "gap_at_Γ_eV": {"r²SCAN+rVV10": 3.8, "PBE0-D3(BJ)": 5.89}}, "before the top": {"distances_Å": {"M–X": 1.79, "M–Y": 3.85, "Y–H": 1.0, "X–H": 1.46}, "Bader_charges": {"M": 2.48, "X": -1.26, "Y": -0.77, "H": 0.76}, "Y's_neighbours_Å": "H 1.00", "other_bonds_changed": {"made": {"Ge–F(Y)": 1}}, "gap_at_Γ_eV": {"r²SCAN+rVV10": 3.69, "PBE0-D3(BJ)": 5.79}}, "top": {"distances_Å": {"M–X": 1.86, "M–Y": 2.03, "Y–H": 1.18, "X–H": 1.21}, "Bader_charges": {"M": 2.53, "X": -1.27, "Y": -0.73, "H": 0.7}, "gap_at_Γ_eV": {"r²SCAN+rVV10": 3.83, "PBE0-D3(BJ)": 5.92}}, "products": {"distances_Å": {"M–X": 1.98, "M–Y": 1.77, "Y–H": 2.19, "X–H": 0.98}, "Bader_charges": {"M": 2.58, "X": -1.28, "Y": -0.73, "H": 0.69}, "Y's_neighbours_Å": "Ge 1.77", "gap_at_Γ_eV": {"r²SCAN+rVV10": 3.82, "PBE0-D3(BJ)": 5.9}}, "atoms_about_M_at_the_top_Å": "Ge(M) 0.00 0.00 0.00; O -0.54 1.65 0.31; O -0.80 -1.36 0.78; O 1.48 0.10 1.00; O(X) 0.73 -0.70 -1.56; F(Y) -1.36 -0.07 -1.50; H(H) -0.41 -0.60 -1.95; Ge 2.10 -1.86 -1.38; O 1.62 -3.02 -0.15; O 3.39 -0.81 -0.85; O -3.53 -1.99 -0.74; O -2.36 -1.93 -3.36; O -3.96 0.34 -2.28; O 2.62 -2.59 -2.86; Ge -3.74 -1.43 -2.41", "rates": {"25 °C": {"log10_prefactor_per_s": 14.0, "log10_rate_once_there_per_s": 3.4, "log10_rate_at_1_bar_per_s": 3.4, "its_range_over_the_methods": [2.3, 3.4], "free_energy_of_reaction_eV": -0.17}, "400 °C": {"log10_prefactor_per_s": 13.4, "log10_rate_once_there_per_s": 8.7, "log10_rate_at_1_bar_per_s": 6.2, "its_range_over_the_methods": [4.5, 6.2], "free_energy_of_reaction_eV": 0.39}, "900 °C": {"log10_prefactor_per_s": 13.3, "log10_rate_once_there_per_s": 10.6, "log10_rate_at_1_bar_per_s": 6.0, "its_range_over_the_methods": [5.0, 6.0], "free_energy_of_reaction_eV": 1.1}}}}, {"cell": 2, "atoms_M_and_X": [28, 40], "chosen_for": "being typical", "outcome": "The path has one saddle. With the rest of the film held, the reacting atoms have no unstable vibration at the top, so their softest stands in for it, and any rate is rougher. M and X stay bonded in the products.", "over_the_free_gas_and_the_bare_film_eV": {"before the top": {"r²SCAN+rVV10": -0.4, "r²SCAN": -0.27, "rev-vdW-DF2": -0.32, "PBE0-D3(BJ)": -0.33}, "top": {"r²SCAN+rVV10": 0.35, "r²SCAN": 0.53, "rev-vdW-DF2": 0.46, "PBE0-D3(BJ)": 0.68}, "products": {"r²SCAN+rVV10": -0.27, "r²SCAN": -0.11, "rev-vdW-DF2": -0.08, "PBE0-D3(BJ)": 0.05}}, "barrier_eV": {"r²SCAN+rVV10": 0.74, "r²SCAN": 0.8, "rev-vdW-DF2": 0.78, "PBE0-D3(BJ)": 1.01}, "r²SCAN+rVV10": {"zero-point_energies_to_add_eV": {"before the top": 0.07, "top": 0.02, "products": 0.1}, "bare_film": {"M's_neighbours_Å": "O 1.75, O 1.75, O 1.75, O 1.76", "X's_neighbours_Å": "Ge 1.75, Ge 1.75", "angles_at_X_from_M_degrees": [132], "distances_Å": {"M–X": 1.75}, "Bader_charges": {"M": 2.5, "X": -1.26}, "gap_at_Γ_eV": {"r²SCAN+rVV10": 3.8, "PBE0-D3(BJ)": 5.89}}, "before the top": {"distances_Å": {"M–X": 1.74, "M–Y": 4.09, "Y–H": 0.94, "X–H": 3.39}, "Bader_charges": {"M": 2.5, "X": -1.26, "Y": -0.79, "H": 0.76}, "Y's_neighbours_Å": "H 0.94", "gap_at_Γ_eV": {"r²SCAN+rVV10": 3.81, "PBE0-D3(BJ)": 5.91}}, "top": {"distances_Å": {"M–X": 1.86, "M–Y": 2.75, "Y–H": 1.21, "X–H": 1.14}, "Bader_charges": {"M": 2.49, "X": -1.29, "Y": -0.77, "H": 0.7}, "other_bonds_changed": {"made": {"Ge–F(Y)": 1}}, "gap_at_Γ_eV": {"r²SCAN+rVV10": 3.61, "PBE0-D3(BJ)": 5.69}}, "products": {"distances_Å": {"M–X": 2.01, "M–Y": 1.83, "Y–H": 2.08, "X–H": 1.01}, "Bader_charges": {"M": 2.56, "X": -1.3, "Y": -0.76, "H": 0.69}, "Y's_neighbours_Å": "Ge 1.83", "gap_at_Γ_eV": {"r²SCAN+rVV10": 3.63, "PBE0-D3(BJ)": 5.71}}, "atoms_about_M_at_the_top_Å": "Ge(M) 0.00 0.00 0.00; O -1.56 0.42 -0.62; O -0.08 -1.72 0.22; O 0.48 0.82 1.46; O(X) 1.26 0.51 -1.26; H(H) 2.02 -0.33 -1.05; F(Y) 2.42 -1.26 -0.39; Ge 0.85 -2.48 1.50; O -0.66 -0.48 -3.12; Ge 1.34 2.06 -2.22; O 2.02 -1.34 2.25; O 0.21 3.03 -1.32; O 3.50 0.70 1.15; O 1.80 -3.82 0.89; Ge 4.26 -0.64 0.22; O 0.73 1.85 -3.84; O 4.17 -0.05 -1.47; O 2.95 2.70 -2.14; O 4.43 -2.36 0.66", "rates": {"25 °C": {"log10_prefactor_per_s": 12.3, "log10_rate_once_there_per_s": -0.3, "log10_rate_at_1_bar_per_s": -1.0, "its_range_over_the_methods": [-6.5, -1.0], "free_energy_of_reaction_eV": 0.25}, "400 °C": {"log10_prefactor_per_s": 11.5, "log10_rate_once_there_per_s": 6.0, "log10_rate_at_1_bar_per_s": 2.2, "its_range_over_the_methods": [-0.3, 2.2], "free_energy_of_reaction_eV": 0.85}, "900 °C": {"log10_prefactor_per_s": 11.3, "log10_rate_once_there_per_s": 8.1, "log10_rate_at_1_bar_per_s": 3.4, "its_range_over_the_methods": [1.9, 3.4], "free_energy_of_reaction_eV": 1.62}}}}, {"cell": 3, "atoms_M_and_X": [14, 58], "chosen_for": "being typical", "outcome": "The path has one saddle. M and X stay bonded in the products.", "over_the_free_gas_and_the_bare_film_eV": {"before the top": {"r²SCAN+rVV10": -0.63, "r²SCAN": -0.46, "rev-vdW-DF2": -0.51, "PBE0-D3(BJ)": -0.43}, "top": {"r²SCAN+rVV10": 0.39, "r²SCAN": 0.56, "rev-vdW-DF2": 0.49, "PBE0-D3(BJ)": 0.65}, "products": {"r²SCAN+rVV10": -0.24, "r²SCAN": -0.08, "rev-vdW-DF2": -0.11, "PBE0-D3(BJ)": -0.01}}, "barrier_eV": {"r²SCAN+rVV10": 1.01, "r²SCAN": 1.02, "rev-vdW-DF2": 0.99, "PBE0-D3(BJ)": 1.09}, "r²SCAN+rVV10": {"zero-point_energies_to_add_eV": {"before the top": 0.07, "top": 0.0, "products": 0.1}, "top's_imaginary_wavenumber_with_the_rest_of_the_film_held_per_cm": 518, "bare_film": {"M's_neighbours_Å": "O 1.75, O 1.76, O 1.77, O 1.77", "X's_neighbours_Å": "Ge 1.75, Ge 1.76", "angles_at_X_from_M_degrees": [126], "distances_Å": {"M–X": 1.76}, "Bader_charges": {"M": 2.48, "X": -1.25}, "gap_at_Γ_eV": {"r²SCAN+rVV10": 3.62, "PBE0-D3(BJ)": 5.71}}, "before the top": {"distances_Å": {"M–X": 1.77, "M–Y": 2.58, "Y–H": 0.98, "X–H": 3.34}, "Bader_charges": {"M": 2.49, "X": -1.24, "Y": -0.81, "H": 0.76}, "Y's_neighbours_Å": "H 0.98", "gap_at_Γ_eV": {"r²SCAN+rVV10": 3.5, "PBE0-D3(BJ)": 5.61}}, "top": {"distances_Å": {"M–X": 1.92, "M–Y": 2.03, "Y–H": 1.17, "X–H": 1.21}, "Bader_charges": {"M": 2.51, "X": -1.25, "Y": -0.74, "H": 0.67}, "gap_at_Γ_eV": {"r²SCAN+rVV10": 3.59, "PBE0-D3(BJ)": 5.69}}, "products": {"distances_Å": {"M–X": 2.12, "M–Y": 1.77, "Y–H": 2.56, "X–H": 1.0}, "Bader_charges": {"M": 2.53, "X": -1.28, "Y": -0.73, "H": 0.68}, "Y's_neighbours_Å": "Ge 1.77", "gap_at_Γ_eV": {"r²SCAN+rVV10": 3.39, "PBE0-D3(BJ)": 5.51}}, "atoms_about_M_at_the_top_Å": "Ge(M) 0.00 0.00 0.00; O 0.63 -0.89 1.35; O -1.27 -0.77 -0.99; O -0.92 1.39 0.67; O(X) 1.25 1.16 -0.87; F(Y) 1.32 -1.05 -1.14; H(H) 1.57 0.08 -1.33; Ge -2.00 2.15 -0.47; Ge 2.71 1.80 -0.06; O 3.09 0.44 1.01; O 2.35 3.36 0.61; O 1.15 1.83 -3.72; O 3.15 -0.09 -2.97; O 1.84 -2.49 -3.26; O 3.97 1.95 -1.26", "rates": {"25 °C": {"log10_prefactor_per_s": 13.6, "log10_rate_once_there_per_s": -3.5, "log10_rate_at_1_bar_per_s": -3.5, "its_range_over_the_methods": [-5.4, -3.3], "free_energy_of_reaction_eV": 0.28}, "400 °C": {"log10_prefactor_per_s": 13.0, "log10_rate_once_there_per_s": 5.4, "log10_rate_at_1_bar_per_s": 2.5, "its_range_over_the_methods": [0.5, 2.5], "free_energy_of_reaction_eV": 0.85}, "900 °C": {"log10_prefactor_per_s": 12.8, "log10_rate_once_there_per_s": 8.4, "log10_rate_at_1_bar_per_s": 3.8, "its_range_over_the_methods": [2.6, 3.8], "free_energy_of_reaction_eV": 1.58}}}}, {"cell": 3, "atoms_M_and_X": [15, 81], "chosen_for": "low products", "outcome": "The path has one saddle. The barrier counts from another minimum of the molecule's, which lies 0.36 eV under the path's start.", "over_the_free_gas_and_the_bare_film_eV": {"before the top": {"r²SCAN+rVV10": -0.46, "r²SCAN": -0.28, "rev-vdW-DF2": -0.34, "PBE0-D3(BJ)": -0.16}, "top": {"r²SCAN+rVV10": 0.03, "r²SCAN": 0.21, "rev-vdW-DF2": 0.18, "PBE0-D3(BJ)": 0.31}, "products": {"r²SCAN+rVV10": -1.03, "r²SCAN": -0.86, "rev-vdW-DF2": -0.89, "PBE0-D3(BJ)": -0.83}}, "barrier_eV": {"r²SCAN+rVV10": 0.48, "r²SCAN": 0.49, "rev-vdW-DF2": 0.51, "PBE0-D3(BJ)": 0.47}, "r²SCAN+rVV10": {"zero-point_energies_to_add_eV": {"before the top": 0.05, "top": 0.01, "products": 0.11}, "top's_imaginary_wavenumber_with_the_rest_of_the_film_held_per_cm": 395, "bare_film": {"M's_neighbours_Å": "O 1.75, O 1.75, O 1.76, O 1.77", "X's_neighbours_Å": "Ge 1.77, Ge 1.78", "angles_at_X_from_M_degrees": [114], "distances_Å": {"M–X": 1.77}, "Bader_charges": {"M": 2.5, "X": -1.21}, "gap_at_Γ_eV": {"r²SCAN+rVV10": 3.62, "PBE0-D3(BJ)": 5.71}}, "before the top": {"distances_Å": {"M–X": 1.82, "M–Y": 1.94, "Y–H": 1.2, "X–H": 3.55}, "Bader_charges": {"M": 2.57, "X": -1.19, "Y": -0.74, "H": 0.7}, "Y's_neighbours_Å": "H 1.20, Ge 1.94", "gap_at_Γ_eV": {"r²SCAN+rVV10": 3.2, "PBE0-D3(BJ)": 5.28}}, "top": {"distances_Å": {"M–X": 1.9, "M–Y": 2.08, "Y–H": 1.1, "X–H": 1.29}, "Bader_charges": {"M": 2.54, "X": -1.22, "Y": -0.74, "H": 0.69}, "gap_at_Γ_eV": {"r²SCAN+rVV10": 3.58, "PBE0-D3(BJ)": 5.67}}, "products": {"distances_Å": {"M–X": 3.03, "M–Y": 1.72, "Y–H": 3.47, "X–H": 0.98}, "Bader_charges": {"M": 2.56, "X": -1.23, "Y": -0.7, "H": 0.65}, "Y's_neighbours_Å": "Ge 1.72", "gap_at_Γ_eV": {"r²SCAN+rVV10": 3.27, "PBE0-D3(BJ)": 5.4}}, "atoms_about_M_at_the_top_Å": "Ge(M) 0.00 0.00 0.00; O 0.03 -0.98 1.46; O 0.99 -1.07 -1.00; O -1.64 0.06 -0.66; O(X) 0.95 1.49 -0.71; F(Y) -0.32 1.74 1.10; H(H) 0.35 2.06 0.29; O 2.52 0.46 1.06; Ge 2.71 1.44 -0.40; O -2.06 0.45 2.42; O -2.63 2.99 -0.10; O 3.68 0.62 -1.60; O -0.01 4.17 -0.25; O 1.64 2.67 3.00; O 3.35 3.07 -0.19; O -0.74 4.24 2.53", "rates": {"25 °C": {"log10_prefactor_per_s": 13.6, "log10_rate_once_there_per_s": 5.4, "log10_rate_at_1_bar_per_s": 4.9, "its_range_over_the_methods": [0.2, 4.9], "free_energy_of_reaction_eV": -0.51}, "400 °C": {"log10_prefactor_per_s": 13.4, "log10_rate_once_there_per_s": 9.8, "log10_rate_at_1_bar_per_s": 5.1, "its_range_over_the_methods": [3.0, 5.1], "free_energy_of_reaction_eV": 0.06}, "900 °C": {"log10_prefactor_per_s": 13.4, "log10_rate_once_there_per_s": 11.3, "log10_rate_at_1_bar_per_s": 5.3, "its_range_over_the_methods": [4.0, 5.3], "free_energy_of_reaction_eV": 0.79}}}}, {"cell": 3, "atoms_M_and_X": [33, 67], "chosen_for": "being typical", "outcome": "The path has one saddle. The barrier counts from another minimum of the molecule's, which lies 0.11 eV under the path's start. M and X stay bonded in the products.", "over_the_free_gas_and_the_bare_film_eV": {"before the top": {"r²SCAN+rVV10": -0.5, "r²SCAN": -0.32, "rev-vdW-DF2": -0.35, "PBE0-D3(BJ)": -0.32}, "top": {"r²SCAN+rVV10": 0.34, "r²SCAN": 0.52, "rev-vdW-DF2": 0.53, "PBE0-D3(BJ)": 0.62}, "products": {"r²SCAN+rVV10": -0.11, "r²SCAN": 0.07, "rev-vdW-DF2": 0.11, "PBE0-D3(BJ)": 0.19}}, "barrier_eV": {"r²SCAN+rVV10": 0.84, "r²SCAN": 0.84, "rev-vdW-DF2": 0.88, "PBE0-D3(BJ)": 0.94}, "r²SCAN+rVV10": {"zero-point_energies_to_add_eV": {"before the top": 0.08, "top": 0.0, "products": 0.11}, "top's_imaginary_wavenumber_with_the_rest_of_the_film_held_per_cm": 579, "bare_film": {"M's_neighbours_Å": "O 1.74, O 1.76, O 1.76, O 1.77", "X's_neighbours_Å": "Ge 1.75, Ge 1.76", "angles_at_X_from_M_degrees": [126], "distances_Å": {"M–X": 1.76}, "Bader_charges": {"M": 2.49, "X": -1.25}, "gap_at_Γ_eV": {"r²SCAN+rVV10": 3.62, "PBE0-D3(BJ)": 5.71}}, "before the top": {"distances_Å": {"M–X": 1.76, "M–Y": 3.82, "Y–H": 0.95, "X–H": 2.89}, "Bader_charges": {"M": 2.48, "X": -1.25, "Y": -0.8, "H": 0.76}, "Y's_neighbours_Å": "H 0.95", "gap_at_Γ_eV": {"r²SCAN+rVV10": 3.61, "PBE0-D3(BJ)": 5.71}}, "top": {"distances_Å": {"M–X": 1.91, "M–Y": 2.04, "Y–H": 1.19, "X–H": 1.21}, "Bader_charges": {"M": 2.52, "X": -1.25, "Y": -0.75, "H": 0.68}, "gap_at_Γ_eV": {"r²SCAN+rVV10": 3.63, "PBE0-D3(BJ)": 5.73}}, "products": {"distances_Å": {"M–X": 2.02, "M–Y": 1.8, "Y–H": 2.11, "X–H": 1.01}, "Bader_charges": {"M": 2.57, "X": -1.27, "Y": -0.75, "H": 0.67}, "Y's_neighbours_Å": "Ge 1.80", "gap_at_Γ_eV": {"r²SCAN+rVV10": 3.57, "PBE0-D3(BJ)": 5.66}}, "atoms_about_M_at_the_top_Å": "Ge(M) 0.00 0.00 0.00; O -1.35 0.60 -0.90; O 1.44 -0.80 -0.63; O 0.74 1.54 0.58; O(X) -0.84 -0.68 1.58; F(Y) -0.87 -1.81 -0.34; H(H) -1.20 -1.49 0.76; Ge 0.10 -1.65 2.78; O 1.21 -2.51 1.75; O -2.58 -1.74 -2.41; O 0.92 -0.58 3.88; O 0.13 -3.00 -2.79; O -2.97 -2.75 0.91; Ge -1.59 -3.17 -2.55; O -0.88 -2.88 3.50; O -1.52 -4.27 -1.17", "rates": {"25 °C": {"log10_prefactor_per_s": 13.5, "log10_rate_once_there_per_s": -0.7, "log10_rate_at_1_bar_per_s": -0.8, "its_range_over_the_methods": [-4.9, -0.8], "free_energy_of_reaction_eV": 0.42}, "400 °C": {"log10_prefactor_per_s": 12.6, "log10_rate_once_there_per_s": 6.3, "log10_rate_at_1_bar_per_s": 2.8, "its_range_over_the_methods": [0.7, 2.8], "free_energy_of_reaction_eV": 1.02}, "900 °C": {"log10_prefactor_per_s": 12.4, "log10_rate_once_there_per_s": 8.7, "log10_rate_at_1_bar_per_s": 3.9, "its_range_over_the_methods": [2.7, 3.9], "free_energy_of_reaction_eV": 1.79}}}}], "run_times": ["r²SCAN+rVV10 relaxation of the film alone, in VASP, 3 runs (108 atoms): 609 to 885 s each on 16 vCPUs (AMD EPYC, Intel Xeon).", "a search for the reaction's paths with the learned potential PET-MAD and D3(BJ), 3 runs (110 atoms): 2,652 to 4,669 s each on 8 vCPUs (AMD EPYC).", "r²SCAN+rVV10 search for the saddle and its two sides, in VASP, with the learned potential PET-MAD choosing the steps, 6 runs (110 atoms): 2,995 to 5,839 s each on 16 vCPUs (AMD EPYC, Intel Xeon).", "r²SCAN+rVV10 relaxation of the products, in VASP, with the learned potential PET-MAD choosing the steps, 6 runs (110 atoms): 531 to 2,103 s each on 16 vCPUs (AMD EPYC, Intel Xeon).", "single points in r²SCAN+rVV10, then rev-vdW-DF2, then r²SCAN, then PBE0-D3(BJ), in VASP, 22 runs (2 to 110 atoms): 238 to 5,299 s each on 16 vCPUs (AMD EPYC, Intel Xeon).", "r²SCAN+rVV10 vibrations of the reacting atoms, by finite differences, in VASP, 24 runs (108 to 110 atoms): 1,304 to 3,823 s each on 16 vCPUs (AMD EPYC, Intel Xeon).", "r²SCAN+rVV10 single points with no spin, opposed spins and as a triplet, in VASP, 12 runs (110 atoms): 1,089 to 3,942 s each on 16 vCPUs (AMD EPYC, Intel Xeon).", "r²SCAN+rVV10 relaxation of the film once the gas is taken out, in VASP, with the learned potential PET-MAD choosing the steps, 6 runs (108 atoms): 445 to 963 s each on 16 vCPUs (AMD EPYC, Intel Xeon).", "r²SCAN+rVV10 relaxation and vibrations of the free gas, in VASP (2 atoms): 341 s on 16 vCPUs (Intel Xeon)."]}